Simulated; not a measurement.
{"series": "Loss of SiMe3 from Sc(SiMe3)Z2 as a radical, in the gas", "what_changes": "the ligand Z, which stays", "about": "These values are gathered from the members' own records, and the series may have further members that aren't given here. A pair of members is compared in the methods that have both. The methods disagree on it if two put it in opposite orders, each by more than any stated margin, and it's otherwise too close to tell if one is within that margin. Signs are counted likewise. A percentage is null where the mean size is within the margin. Agreement between methods doesn't show that they're right.", "quantities": [{"quantity": "the reaction's enthalpy at 298 K, in kJ/mol", "methods_and_checks": ["Single points, in Gaussian bases, on PBE0-D3(BJ) structures, with shared vibrational and spin–orbit terms. CCSD(T) is in a triple-zeta basis, with MP2's correction to quadruple zeta. A member may never have been made. The check that follows covers only the members that are marked as within it. On 30 measured transition metals' bond enthalpies (nearly all to F, Cl or methyl, and none of them to Zr or Hf), ωB97M-V is off by a mean of 18 kJ/mol (4.8%), and passes the marks that were set beforehand."], "members": [{"member": "ScCp2(SiMe3) (Z = Cp)", "ωB97M-V": 221.8, "PBE0-D3(BJ)": 211.1, "r²SCAN-D4": 203.1, "ωB97M(2)": 231.9, "CCSD(T)": 237.3}, {"member": "Sc(SiMe3)3 (Z = SiMe3, trimethylsilyl)", "note": "CCSD(T) is unsure for Sc(SiMe3)2, whose T1 diagnostic is 0.058.", "ωB97M-V": 208.6, "PBE0-D3(BJ)": 205.8, "r²SCAN-D4": 196.0, "ωB97M(2)": 210.7, "CCSD(T)": 218.5}, {"member": "Sc(SiMe3)Cl2 (Z = Cl)", "ωB97M-V": 213.5, "PBE0-D3(BJ)": 208.2, "r²SCAN-D4": 199.8, "ωB97M(2)": 214.7, "CCSD(T)": 226.3}], "agreement": {"margin": 4.0, "all methods": {"on_each_member's_sign": {"agree": 3, "disagree": 0}, "on_each_pair's_order": {"agree": 1, "disagree": 0, "too_close_to_tell": 2}}, "PBE0-D3(BJ) against ωB97M-V": {"on_each_member's_sign": {"agree": 3, "disagree": 0}, "on_each_pair's_order": {"agree": 1, "disagree": 0, "too_close_to_tell": 2}, "mean_difference": -6.27, "mean_absolute_difference_as_percent_of_the_mean_size": 2.9, "mean_absolute_difference_in_changes_between_members_as_percent_of_their_mean_size": 59.8}, "r²SCAN-D4 against ωB97M-V": {"on_each_member's_sign": {"agree": 3, "disagree": 0}, "on_each_pair's_order": {"agree": 1, "disagree": 0, "too_close_to_tell": 2}, "mean_difference": -15.0, "mean_absolute_difference_as_percent_of_the_mean_size": 7.0, "mean_absolute_difference_in_changes_between_members_as_percent_of_their_mean_size": 46.2}, "ωB97M(2) against ωB97M-V": {"on_each_member's_sign": {"agree": 3, "disagree": 0}, "on_each_pair's_order": {"agree": 2, "disagree": 0, "too_close_to_tell": 1}, "mean_difference": 4.47, "mean_absolute_difference_as_percent_of_the_mean_size": 2.1, "mean_absolute_difference_in_changes_between_members_as_percent_of_their_mean_size": 67.4}, "CCSD(T) against ωB97M-V": {"on_each_member's_sign": {"agree": 3, "disagree": 0}, "on_each_pair's_order": {"agree": 3, "disagree": 0}, "mean_difference": 12.7, "mean_absolute_difference_as_percent_of_the_mean_size": 5.9, "mean_absolute_difference_in_changes_between_members_as_percent_of_their_mean_size": 42.4}}}, {"quantity": "the length of the bond that breaks, in Å", "methods_and_checks": ["Relaxed in PBE0-D3(BJ), in the DFT code. On 33 measured gas-phase bond lengths, PBE0-D3(BJ) is off by a mean of 0.009 Å (0.5%), and passes the marks that were set beforehand."], "members": [{"member": "ScCp2(SiMe3) (Z = Cp)", "PBE0-D3(BJ)": 2.746}, {"member": "Sc(SiMe3)3 (Z = SiMe3, trimethylsilyl)", "PBE0-D3(BJ)": 2.727}, {"member": "Sc(SiMe3)Cl2 (Z = Cl)", "PBE0-D3(BJ)": 2.715}]}]}